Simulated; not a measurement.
{"formula": "ScZr3Mn8", "space_group": "Cm", "property": "orbital make-up of the electronic states", "method": {"name": "r²SCAN, with Löwdin's projections of the states", "program": "our DFT code", "known_error": "In our tests on 61 crystals, our DFT code and VASP agreed within 0.05 eV on a centre and 1 point on a share nine times in ten, but another choice of orbitals often changes a share by 10 to 60% of itself, and typically moves a centre by 0.1 eV, or by 0.3 for an early metal's d and 0.7 for a metal's p."}, "notes": ["Our DFT code projects the states on free atoms' orbitals, made orthogonal by Löwdin's method, and our own script averages over energy, so counts and shares are approximate.", "A shell's centre is the mean energy of the middle 80% of its filled states, over all its element's atoms, and its marks are the means around their 10% and 90% points. Its count includes its share of the bonds, so a formally empty shell has one too.", "Energies are from the Fermi level, and states are counted down to −12 eV, or −17 for Sc 3d and Zr 4d. A shell may have gaps between its marks, so its centre is a mean and needn't be a level. Weight in a distant band can pull a mark far out, and the centre too.", "Densities of states are of both spins, and are converged to about 5%, except beside narrow peaks and in dips. Those at the Fermi level are averaged over about 0.1 eV, so beside a steep edge they take in its tail.", "The rest of the states lies in shells that aren't named, such as most elements' outer s, or in no orbital, as between the atoms. Most metals' empty p shells aren't projected on, so their neighbours' counts and shares take in part of that weight.", "The d shell of Sc is wide enough to take in part of the neighbours' states, so its weight in the filled states and at the Fermi level can be too high.", "The remaining notes are on the crystal's structure and ground state.", "r²SCAN can give a metal moments that are too large, or that the real one lacks, and can choose the wrong order.", "r²SCAN's large moments on Mn made several metals' volumes over 5% too large in our tests."], "structure": {"cell": {"a": 8.902, "b": 5.274, "c": 9.048, "beta": 109.49}, "sites": [["Sc", "2a", 0, 0, 0], ["Zr", "2a", 0.1223, 0, 0.3789], ["Zr", "2a", 0.4944, 0, 0.4992], ["Zr", "2a", 0.6175, 0, 0.8752], ["Mn", "2a", 0.0431, 0, 0.6897], ["Mn", "2a", 0.3087, 0, 0.9386], ["Mn", "2a", 0.5754, 0, 0.1869], ["Mn", "2a", 0.8075, 0, 0.4375], ["Mn", "4b", 0.2946, 0.2498, 0.6902], ["Mn", "4b", 0.3253, 0.2509, 0.1857]], "relaxed_in": "r²SCAN", "starting_structure": "a calculated one from the Alexandria database"}, "values": {"filled_shells": {"Sc 3d": {"electrons_per_atom": 1.9, "centre_eV": -1.56, "lower_mark_eV": -3.9, "upper_mark_eV": -0.2}, "Zr 4d": {"electrons_per_atom": 3.3, "centre_eV": -1.7, "lower_mark_eV": -4.0, "upper_mark_eV": -0.3}, "Mn 3d": {"electrons_per_atom": 5.6, "centre_eV": -2.85, "lower_mark_eV": -4.0, "upper_mark_eV": -0.9}}, "states_at_the_fermi_level_per_eV_per_atom": 0.71, "mean_states_per_eV_per_atom_in_ranges_from_the_fermi_level": {"−1.5 to 0 eV": 0.96, "−0.3 to 0 eV": 0.85, "0 to 0.3 eV": 0.7, "0 to 1.5 eV": 1.16}, "shares_at_the_fermi_level_percent": {"Mn 3d": 43, "Zr 4d": 27, "Sc 3d": 8, "the rest": 21}, "states_at_the_fermi_level_per_eV_per_atom_of_its_element": {"Sc 3d": 0.71, "Zr 4d": 0.78, "Mn 3d": 0.46}}, "ground_state": {"method": "r²SCAN", "program": "our DFT code", "energy_above_hull_meV_per_atom": 27, "magnetic_order": "ferrimagnetic"}, "notes_on_the_results": {"notes": ["Within 1.5 eV of the Fermi level the density of states, per eV and atom and averaged over about 0.1 eV, is highest (1.56) at +0.75 eV. Within 1.5 eV of the Fermi level it is lowest (0.66) at the lower end of that range.", "The remaining notes are on the crystal's structure and ground state.", "The crystal's relaxation began in space group R3m with 12 atoms in the primitive cell, and didn't keep that symmetry."]}, "run_times": {"this_property": ["Our DFT code, r²SCAN single point with density of states (12 atoms, 8×8×8 k-mesh, 15×15×15 k-mesh for the density of states, spin-polarised): 7.5 min on 16 vCPUs (AMD EPYC)."]}}